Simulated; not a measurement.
{"formula": "C13H17NO4", "space_group": "P-1", "property": "effective masses", "method": {"name": "r²SCAN+rVV10 without spin–orbit coupling or phonons, as the bare bands' conductivity masses, averaged over each edge's carriers at 300 K", "program": "The DFT code and BoltzTraP2 26.3.1"}, "notes": ["A carrier's mass is the harmonic mean over directions.", "The distance to the next band is the least at one k-point, among the states within 0.1 eV of the edge.", "Values are capped at 50 mₑ. A heavier mass is only rough, and the interpolation's noise can make it far too light.", "Coordinates of k are in the reciprocal axes of the conventional cell.", "The remaining notes are on the crystal's structure and ground state.", "In a crystal of molecules, the gap in r²SCAN+rVV10 was typically 35 to 45% narrower than by G₀W₀ in our tests."], "structure": {"cell": {"a": 7.91, "b": 8.182, "c": 9.873, "alpha": 103.99, "beta": 96.71, "gamma": 96.07}, "sites": [["C", "2i", 0.0086, 0.0609, 0.2938], ["C", "2i", 0.0482, 0.7329, 0.4876], ["C", "2i", 0.0946, 0.8108, 0.6315], ["C", "2i", 0.1454, 0.6177, 0.4169], ["C", "2i", 0.1562, 0.1409, 0.2315], ["C", "2i", 0.1966, 0.3229, 0.0751], ["C", "2i", 0.2199, 0.4776, 0.9048], ["C", "2i", 0.2389, 0.7687, 0.7038], ["C", "2i", 0.2637, 0.0023, 0.1754], ["C", "2i", 0.2888, 0.5764, 0.4903], ["C", "2i", 0.335, 0.6511, 0.634], ["C", "2i", 0.4134, 0.1686, 0.6302], ["C", "2i", 0.4706, 0.8348, 0.2387], ["H", "2i", 0.0236, 0.8398, 0.9401], ["H", "2i", 0.0665, -0.0054, 0.3672], ["H", "2i", 0.0648, 0.236, 0.5691], ["H", "2i", 0.0742, 0.0352, 0.7916], ["H", "2i", 0.1101, 0.5595, 0.3047], ["H", "2i", 0.1575, 0.4667, 0.7984], ["H", "2i", 0.2382, 0.2389, 0.3153], ["H", "2i", 0.2161, 0.6045, 0.9709], ["H", "2i", 0.2777, 0.829, 0.8154], ["H", "2i", 0.353, 0.4545, 0.9045], ["H", "2i", 0.3656, 0.4882, 0.4343], ["H", "2i", 0.318, 0.055, 0.5942], ["H", "2i", 0.3481, 0.2811, 0.653], ["H", "2i", 0.3801, 0.7179, 0.1981], ["H", "2i", 0.4466, 0.621, 0.6931], ["H", "2i", 0.4592, 0.1442, 0.846], ["H", "2i", 0.4875, 0.1771, 0.5453], ["O", "2i", 0.1217, 0.3517, 0.9548], ["O", "2i", 0.2464, 0.9218, 0.0525], ["O", "2i", 0.3409, 0.3875, 0.1343], ["O", "2i", 0.3721, 0.9758, 0.2776], ["N", "2i", 0.09, 0.2152, 0.1219]], "relaxed_in": "r²SCAN+rVV10", "starting_structure": "a measured one from the Crystallography Open Database"}, "values": {"electron_mass_mₑ": 6.0, "electron_masses_by_direction_mₑ": {"at 18° from the normal to the ac plane": 2.9, "at 20° from c": 11, "at 21° from the normal to the bc plane": 18}, "electron_density_of_states_mass_mₑ": 5.8, "effective_density_of_conduction_states_at_300_K_per_cm3": 3.5e+20, "conduction_bottom_at": "zone-boundary point k = (0.5, −0.5, 0)", "distance_to_the_next_conduction_band_eV": 0.11, "hole_mass_mₑ": 6.9, "hole_masses_by_direction_mₑ": {"at 7° from [110]": 2.9, "at 9° from [1−10]": 12, "normal to the ab plane": "over 50"}, "hole_density_of_states_mass_mₑ": 7.1, "effective_density_of_valence_states_at_300_K_per_cm3": 4.8e+20, "valence_top_at": "Γ", "distance_to_the_next_valence_band_eV": 0.16}, "ground_state": {"method": "r²SCAN+rVV10", "program": "dft", "energy_above_hull_meV_per_atom": 157, "magnetic_order": "none"}, "notes_on_the_results": {"notes": ["Holes, whose edge lies at Γ: 2.86 mₑ at 7° from [110], 11.5 at 9° from [1−10] and 1000 normal to the ab plane, with a harmonic mean of 6.85. Their density-of-states mass, with all bands and valleys, is 7.11 mₑ. At the edge's own wavevector, the next band lies 0.27 eV lower. Among the states within 0.1 eV of the edge, that vertical distance falls to about 0.16 eV.", "The remaining notes are on the crystal's structure and ground state.", "Its volume ends 8% smaller and its cell's b ends 7% shorter than in the measured structure from which it began. The calculation leaves out thermal and zero-point expansion."], "on_the_method": {"known_error": "We have no test on crystals of molecules or on bands as narrow as its electrons' and holes', whose masses depend strongly on the functional, and whose real carriers often hop as small polarons."}}, "run_times": {"this_property": ["r²SCAN+rVV10 single point with band energies, 4 runs (70 atoms, 18 k-points): from 15 s (bands at 50 k-points) to 64 s (bands at 320 k-points) on 16 vCPUs, summing to 2.5 min.", "BoltzTraP2, band interpolation and Boltzmann transport (70 atoms, 8 bands, 313 irreducible k-points): 4 s on 4 vCPUs (AMD EPYC).", "Together these used 39 vCPU-minutes."]}}